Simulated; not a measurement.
{"formula": "La4Au", "space_group": "I4/m", "property": "magnetic moments under pressure", "method": {"name": "r²SCAN, from cells of slightly less and more volume with the shape and atoms relaxed, at 0 K", "program": "dft", "known_error": "In our tests of r²SCAN on three strongly magnetic metals, the net moment's fall with pressure was within 12% of the measured one in two of them, but three times too small in YFe₂, and in 29 crystals whose d ln m/d ln V was 1 or more, another meta-GGA found no magnetic order in half, and typically differed by a factor of two in the rest."}, "notes": ["The values leave out spin–orbit coupling."], "caution": "The crystal's structure or ground state is in some doubt; see the notes after the results.", "structure": {"cell": {"a": 9.401, "c": 3.848}, "sites": [["La", "8h", 0.2355, 0.4241, 0], ["Au", "2a", 0, 0, 0]], "relaxed_in": "r²SCAN", "starting_structure": "a calculated one from the Alexandria database"}, "values": {"log_moment_slope_with_log_volume": 3.5, "hydrostatic_bulk_modulus_GPa": 27.4}, "ground_state": {"method": "r²SCAN", "program": "dft", "energy_above_hull_meV_per_atom": 32, "magnetic_order": "antiferromagnetic"}, "notes_on_the_results": {"notes": ["With 2% less and more volume (steps of 0.02 in ln V), and the shape and atoms relaxed, in the same magnetic order, the pressure changes by +0.56 and −0.54 GPa, which is a bulk modulus of 27.4 GPa. Each 1% of volume changes a by 0.39% and c by 0.23%.", "The integral of the spin density's size, which is 0.39 μB per atom, changes by −8.14% when squeezed and by +5.87% when stretched, so d ln m/d ln V is 3.50.", "The remaining notes are on the crystal's structure and ground state.", "Only some starts reach its moments, and DFT often gives such a metal moments that the real one lacks, so this one's may not be real."]}, "run_times": {"this_property": ["r²SCAN relaxation in a fixed cell, 5 runs (5 atoms, 648 k-points, spin-polarised): from 40 s (1 step) to 1.8 min (4 steps) on 16 vCPUs (AMD EPYC), summing to 5.9 min."]}}